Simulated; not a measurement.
{"material": "bilayer FeS", "family": "van der Waals bilayers", "design": {"layer": "FeS"}, "method": "The DFT code. r²SCAN+rVV10 with PAW at 500 eV (700 eV for the lattice) and 0.1 eV of Gaussian smearing, on two layers in about 14 Å or more of vacuum. The lattice and atoms are relaxed, and again with the layers pressed up to 1.2 Å closer, and the lower minimum is kept. Then one layer is moved in steps of 0.1 to 0.25 Å, and the planes of atoms are nudged. Band gaps are found on a k-mesh, where any spin–orbit shift is r²SCAN's, and any shift to HSE06 is interpolated from a mesh that may be coarser.", "check_against_measurements": {"summary": "Against the shear modes of few-layer graphene, hBN and 18 stacks of chalcogenides, measured by Raman scattering or pump and probe, the mean shear stiffness was 38% off in a change between two of them, and it met the check's bar only without Bi₂Te₃ (Zhao et al., 2014), which had been set aside beforehand. It was too low in every case, and by 26 to 62% in the tellurides, among them MnBi₂Te₄ (Bartram et al., 2022), the only magnet or ternary, and one crystal's softer direction was threefold off (Froehlicher et al., 2017). Against breathing modes the normal stiffness was too low in 17 of 20 crystals, and most of its error is from Bi₂Te₃ and MnBi₂Te₄, whose measurements others contradict. The gap was 0.15 Å wider on average than 26 bulk crystals' (Crystallography Open Database), or 0.08 Å without the four whose outermost atoms are pnictogens. The work of separation missed its bar, and at 0.19 J/m² off in a change did no better than predicting none.", "properties": {"shear stiffness": {"bar": "met", "least_change_taken_as_resolved": "40%"}, "normal stiffness": {"bar": "missed, with an error in a change of 76% on all 20 crystals, against a bar of 28%, and 104% for predicting no change", "least_change_taken_as_resolved": "80%"}, "gap between the layers": {"bar": "missed, with an error in a change of 0.33 Å, against a bar of 0.15, and 0.64 for predicting no change", "least_change_taken_as_resolved": "0.35 Å"}}, "failed": {"work of separation": "an error in a change of 0.19 J/m², against a bar of 0.10 and 0.19 for predicting no change"}}, "no_result": "The stack has no clear minimum of energy near its relaxed structure.", "run_times": ["r²SCAN+rVV10 relaxation of the lattice in the DFT code, 2 runs (8 atoms): 158 to 172 s each on 16 vCPUs (Intel Xeon).", "r²SCAN+rVV10 relaxation, 3 runs (4 to 8 atoms): 13 to 34 s each on 16 vCPUs (AMD EPYC, Intel Xeon).", "r²SCAN+rVV10 single points, 7 runs (8 atoms): 15 to 66 s each on 16 vCPUs (AMD EPYC, Intel Xeon).", "a step, with no result, 10 runs: 144 to 408 s each on 16 vCPUs (AMD EPYC, Intel Xeon).", "r²SCAN+rVV10 relaxation of the lattice in the DFT code, 2 runs (8 atoms): 395 to 440 s each on 16 vCPUs (AMD EPYC, Intel Xeon).", "r²SCAN+rVV10 relaxation, 3 runs (4 to 8 atoms): 37 to 229 s each on 16 vCPUs (AMD EPYC, Intel Xeon).", "r²SCAN+rVV10 single points, 17 runs (8 atoms): 38 to 585 s each on 16 vCPUs (AMD EPYC, Intel Xeon)."]}